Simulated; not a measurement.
{"material": "amorphous SiO₂/largely crystalline HfO₂ with an oxide layer of 50% Al and 50% Ho, at 10.9×10¹⁴ cations/cm²", "family": "thinner and thicker dipole layers between amorphous silica and largely crystalline hafnia", "design": {"dopant": "Al", "codopant": "Ho", "share": 50, "cations": 12}, "added_cations_1e14_per_cm2": {"Al": 5.44, "Ho": 5.44}, "method": "Learned potentials made this structure. NEP89 quenched the two films, and PET-MAD relaxed them, and then, with every mass set to 25 u, melted the middle of the stack at 5000 K, held it at 3200 K for 4.5 ps, cooled it to 1400 K in 9 ps and then to 100 K, and relaxed it. r²SCAN in our DFT code at 500 eV (PAW, Γ point, dipole correction) then relaxed it for up to 12 steps, towards 0.12 eV/Å. Atoms tagged 0 stayed where the potentials put them, and those tagged 2 moved as one body. The undoped stacks' and crystalline oxides' values were calculated beforehand in our DFT code, with the same PAW files. A threshold shift is the vacuum step of a blank, which is the same stack with a layer of HfO₂, less this stack's. The learned potential is poor for open 4f shells, so it melted Y in place of Ho, and only the DFT relaxation tells the two apart. There Ho is trivalent, with its 4f electrons held in the core, so their levels are left out of the gap. The blank's layer has as many cations as this one. What HSE06 adds to the blank is taken from a blank with eight. No cell was tested for whether bonds still join the silica to the hafnia.", "check_against_measurements": {"summary": "At these doses this method failed its check, on La, Al and Y. With 4 cations their shifts from the blank were 0.165 V off (root mean square), where predicting no shift gives 0.166, and with 12 they were 0.37 V off, against 0.29. From the stack with no layer, which wasn't the check's zero, they were 0.05 and 0.20 V off. At both doses the three came out in the measured order, and differences between them were 0.04 and 0.31 V off, against 0.26 and 0.47 for predicting none. The measured values were interpolated or scaled from other doses. The other elements, and the gap, thickness and energy, are unchecked.", "properties": {}}, "limits": "There is no silicon channel, gate metal or fixed charge, and the layer was put at the interface by hand. The potentials have no explicit long-range electrostatics. PET-MAD's energies favour large dipoles more than r²SCAN's do, so it probably exaggerates differences between layers. The slab's free faces can set its gap. The melt's height is fixed by an assumed volume for each oxide, which the added thickness mostly repeats.", "caution": "Some of these results are doubtful; see the notes after them.", "zero_of_the_shifts": "The blank only adds HfO₂ to HfO₂, which should shift nothing, yet its vacuum step lies 0.41 ± 0.05 V from that of the stack with no layer, for an unknown cause. So the zero of these shifts is unsure by about that much, and those from the blank were mostly more negative than the measured ones. This layer's mean shift is negative from the blank and positive from the stack with no layer, so the calculation doesn't show which way it moves a threshold.", "cells": 128, "threshold_shift_V": {"mean": -0.282, "standard_error": 0.087}, "added_thickness_angstrom": {"mean": 3.296, "standard_error": 0.021}, "slab_gap_r2SCAN_plus_HSE06_opening_eV": {"mean": 4.895, "standard_error": 0.043}, "energy_per_cation_from_crystalline_oxide_eV": {"mean": 0.136, "standard_error": 0.023}, "single_cells_shifts_V": [0.69, 1.01, -0.59, 0.54, 0.08, 0.58, 0.66, 0.51, 0.07, 0.55, -0.55, -0.91, 1.32, 0.27, -1.08, -0.24, -1.0, -1.23, 1.27, -0.53, 0.43, 0.25, -0.09, -0.43, -1.06, -0.64, -0.13, 0.63, -0.45, -1.29, -0.98, -0.72, -0.36, 0.11, -0.72, -0.4, -1.28, 0.63, 0.55, -0.6, -0.61, 0.23, 0.35, -1.1, -0.97, -0.6, -0.55, 0.34, 0.2, -0.16, 1.46, -0.28, 0.47, 0.2, 1.01, -1.31, 1.27, -0.67, -0.04, -0.04, 0.19, -2.18, -0.47, -2.77, -0.88, -0.79, -2.59, -1.56, 0.32, -2.7, -0.49, 0.79, -0.57, -0.07, -1.29, 0.44, -0.56, -1.92, -0.61, 1.79, -0.05, 0.74, 1.57, 0.67, 0.18, 0.47, 2.68, -1.28, -0.08, 0.94, -1.08, 0.79, -0.09, -0.82, -1.86, -0.5, -1.27, 0.25, -0.88, -0.15, -0.25, 0.09, 0.12, -2.32, -0.87, -1.29, 0.26, -1.07, -0.4, -0.13, 0.92, -1.29, -0.8, 0.4, 0.97, -2.88, 1.11, -1.14, -1.35, 0.92, 1.07, -1.0, -0.75, -0.1, 0.12, -1.83, -1.43, -1.57], "report": "Means over 128 cells, each ± its standard error. Learned potentials melted, quenched and relaxed them, and r²SCAN relaxed their middles further.\nThreshold shift from the blank: −0.28 ± 0.09 V. Single cells scatter by 0.98 V, with quartiles of −0.92, −0.25 and +0.41 V.\nThat is a dipole of −0.07 ± 0.02 D for each added cation, counted positive where the hafnia's side is positive.\nFrom the stack with no layer, the shift would be +0.13 ± 0.09 V. At this dose that zero came nearer the measurements, on the three elements that were compared. The two zeros give opposite signs here.\nFormal ionic charges on the same atoms, with no electronic screening, would give −0.35 ± 0.34 V from the blank.\nIn 4 of the cells, HSE06 at fixed atoms moves the shift by +0.02 ± 0.02 V. That isn't included.\nMeasured with Al alone, in other stacks: +40 mV for each 10¹⁴/cm² (Suarez-Segovia et al., IEEE Electron Device Letters), and +0.12 V for 0.56 nm of its oxide (Zheng et al., IEEE Transactions on Electron Devices, 2022).\nNo measured shift was compared for Ho.\nAl: effective coordination number 4.1, with Al–O bonds of 1.79 Å. Of its oxygens, 35% also bind Si and 46% Hf. Its depths have a standard deviation of 2.0 Å.\nHo: effective coordination number 5.2, with Ho–O bonds of 2.25 Å. Of its oxygens, 40% also bind Si and 48% Hf. Its depths have a standard deviation of 2.1 Å.\nAgainst the stack with no layer, Si–O–Si bridges change by −3.1 ± 0.2 a cell, and oxygens on just one Si by +6.3 ± 0.4. Against the blank, whose HfO₂ itself opens about two bridges, they change by −0.7 ± 0.2 and +1.5 ± 0.4.\nThickness added to the stack with no layer: +3.30 ± 0.02 Å. The melt was held 3.45 Å taller, by an assumed 31.7 Å³ for each added cation with its oxygen, so this thickness mostly repeats an input.\nGap of the whole slab: 4.90 ± 0.04 eV, against 5.10 in the blank. It is r²SCAN's mean of 3.88 eV, plus the 1.02 eV that HSE06 adds in 4 of the cells.\nIn r²SCAN the highest filled state lies 95% on O, with 21% in the two unmelted outer layers. In r²SCAN the lowest empty state lies 46% on O, 45% on Hf, with 65% in the two unmelted outer layers. A state's shares are as our DFT code divides it among the atoms, and another division would give other shares.\nEnergy to take in a cation from Al₂O₃ (space group 167, relaxed in r²SCAN in VASP) and Ho₂O₃ (space group 206, relaxed in r²SCAN in VASP): +0.14 ± 0.02 eV. It includes what the fast quench leaves in the glass.\nThe learned potential is poor for open 4f shells, so it melted Y in place of Ho, and only the DFT relaxation tells the two apart. There Ho is trivalent, with its 4f electrons held in the core, so their levels are left out of the gap.\nThe blank's layer has as many cations as this one. What HSE06 adds to the blank is taken from a blank with eight. No cell was tested for whether bonds still join the silica to the hafnia.\nr²SCAN's root mean square force on the melted atoms was 0.21 eV/Å before it relaxed them. The largest force left in a cell has a median of 0.10 eV/Å, and is at most 1.09.", "notes_on_the_results": {"known_limit": "Where our DFT code holds a lanthanide's 4f shell in the core, it uses pslibrary's PAW files with an added f projector. That projector was set by agreement with VASP, so a repeat in VASP isn't wholly independent. "}, "run_times": ["melt and quench of 2 cells with the learned potential PET-MAD, 64 runs (174 atoms): 2,247 to 5,195 s each on 4 vCPUs (AMD EPYC, Intel Xeon).", "r²SCAN relaxation in our DFT code, 128 runs (174 atoms): 154 to 872 s each on 16 vCPUs (AMD EPYC, Intel Xeon).", "HSE06 single point in our DFT code, 4 runs (174 atoms): 819 to 1,365 s each on 16 vCPUs (AMD EPYC, Intel Xeon)."]}